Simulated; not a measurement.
{"film": "amorphous In₂O₃", "guest": "In", "charge": "+3", "method": "Plane-wave PAW DFT in our DFT code, at Γ, in fixed periodic cells with one added atom of the guest. Many starts were proposed by a learned potential, and r²SCAN found every structure here, with a cutoff of 330 eV, coarse grids and a held total spin. Energies are single points at those structures, with a free spin and the program's search for lower electronic states, in r²SCAN, r²SCAN+rVV10 and PBEsol at 570 eV, and in HSE06 and DD-PBE0 at 510 eV. (The cutoffs are smooth, and the program's warnings quote their upper ends, 10% higher.) Another method may prefer another site, spin or path than r²SCAN's. DD-PBE0 is PBE0 with 1/ε∞ of exact exchange, here 0.23. A full shell with a wide gap was tested for a magnetic state only in r²SCAN. There is no spin–orbit coupling, and no thermal or zero-point term. A cell's highest filled and lowest empty Kohn–Sham levels are given where they lie at the guest, shifted for its images, which can put them outside the gap.", "cells": "The film is modelled by 6 periodic cells, with no surface, which were chosen from 8 for a low energy and a wide gap. First the learned potential PET-MAD-S 1.6 quenched them from the melt at a median rate of about 60 K/ps, with springs to keep hot anions from pairing. r²SCAN, in an earlier build of our DFT code, then aged each by keeping whichever of over 100 local disturbances lowered it, and r²SCAN+rVV10 relaxed it to zero stress. This record uses 1 of them. Cell 2 is left out, as its film partly crystallised during the searches.", "check_against_measurements": "This film and charge haven't been checked. In the method's main check, which it missed, singly charged ions' barriers in SiO₂ and As₂Se₃ were about a quarter too low. Six looser comparisons were from 56% too low to 31% too high, and four disputed or doubtful measurements were missed by factors of 2 to 9.", "known_errors": "Cells' barriers scatter by a median 21% of their mean. A missed chain leaves a barrier too high, and a missed site too low. Searched twice as hard from another seed, 11 barriers under 2.8 eV moved by a mean of 7% (37% at worst). Higher ones are usually too high: 11 moved by a mean of 12% (39% at worst), mostly downwards. The RPA, at r²SCAN's structures, differed from 113 full shells' barriers by a mean of 4%, and VASP's r²SCAN from 14 barriers by 1%. In cells four times as large, 9 barriers at charge +1 moved by a mean of 1.4%, and 3 other saddles weren't found again. Real films have rarer and deeper traps, and other defects, than a few small cells do.", "film_alone": {"atoms_in_a_cell": {"In": 42, "O": 63}, "density_g_per_cm3": 7.14, "r²SCAN_permittivity_at_Γ_as_a_median_of_three_cells": {"static": 15.25, "optical": 4.4}, "gap_at_Γ_eV": {"r²SCAN": 1.19, "r²SCAN+rVV10": 1.15, "PBEsol": 0.63, "HSE06": 2.13, "DD-PBE0": 2.67}}, "definitions": "A cell's barrier is the highest top on the lowest chain of hops found that takes the guest from its lowest site to a site at least 10 Å away, and counts from the lowest site. The search, in r²SCAN, pulled the guest from the low sites in many directions, ran elastic bands between some of them, converged the saddles that mattered, and relaxed to both sides of each. The other methods were run only at the first site and r²SCAN's one or two highest tops, so they can miss their own highest. It's that atom's own barrier, with no field and no other defect. The charge is the whole cell's, and the barrier has no correction for its images. The film's strain energy is that of its atoms as they stand, with the guest taken away, over the untouched film. Its lasting change compares the last site with the first, each emptied and relaxed. Two of the film's atoms count as bonded up to 0.33 Å over their covalent radii's sum, unless both are Si, Ge, B or P and they share two or more N, O or C neighbours. A bond is listed as broken or made only if their distance also changes by over 0.5 Å, and a metal's contacts with metals, Si or Ge aren't listed.", "this_charge's_mean_energy_over_the_stablest_at_mid-gap_eV": {"r²SCAN": 0.0, "HSE06": 0.0}, "mean_barrier_eV": {"r²SCAN": 1.95, "r²SCAN+rVV10": 1.97, "PBEsol": 1.89, "HSE06": 2.09, "DD-PBE0": 2.08}, "methods_spread_percent_of_r²SCAN's": 10, "rates": {"about": "log₁₀ of the rate a second of such a move, from each method's mean barrier, with an assumed prefactor of 10¹³ a second, no field, and the film and the charge unchanged. An error of 0.2 eV is 1.5 powers of ten at 400 °C.", "100 °C": {"r²SCAN": -13.3, "r²SCAN+rVV10": -13.6, "PBEsol": -12.5, "HSE06": -15.2, "DD-PBE0": -15.1, "r²SCAN's_slowest_and_fastest_cells": [-13.4, -13.4]}, "400 °C": {"r²SCAN": -1.6, "r²SCAN+rVV10": -1.7, "PBEsol": -1.2, "HSE06": -2.6, "DD-PBE0": -2.6, "r²SCAN's_slowest_and_fastest_cells": [-1.6, -1.6]}}, "by_cell": {"cell 1": {"search": "8 paths that a learned potential proposed, 211 pulls and 14 bands met 142 sites and 39 converged saddles, in 8,431 force calls, of which the last 3,649 gained little or nothing.", "barrier_eV": {"r²SCAN": 1.95, "r²SCAN+rVV10": 1.97, "PBEsol": 1.89, "HSE06": 2.09, "DD-PBE0": 2.08}, "r²SCAN": {"lowest_site": {"film's_bonds_changed": {"broken": {"In–O": 11}, "made": {"In–O": 8}}, "neighbours_Å": "O 1.99, O 2.03, O 2.13, O 2.13, O 2.45", "guest's_Bader_charge_e": 1.87, "cell's_moment_μB": 0, "film's_strain_energy_eV": 5.16, "atoms_within_3.6_Å_of_the_guest_xyz": "O -1.65 0.31 1.07; O 1.25 -0.99 -1.25; O 1.23 1.64 -0.56; O 1.56 -0.20 1.44; O -0.74 -2.32 0.33; O -1.96 -1.12 -1.88; In -0.21 -2.48 -1.78; In 2.37 -1.94 0.43; In -3.07 0.01 -0.47; In 1.84 0.74 -2.40; In 0.42 -1.07 2.98; In -1.32 2.14 2.25; In 2.38 1.83 1.58; O -1.75 3.05 0.34; In 0.41 3.54 -0.35"}, "highest_top": {"distance_from_the_lowest_site_Å": 4.3, "film's_bonds_changed_since_then": {"broken": {"In–O": 10}, "made": {"In–O": 13}}, "neighbours_Å": "O 1.98, O 2.02, O 2.02, O 2.59", "guest's_Bader_charge_e": 1.79, "cell's_moment_μB": 0, "film's_strain_energy_eV": 5.7, "atoms_within_3.6_Å_of_the_guest_xyz": "O 1.06 1.57 0.58; O 0.81 -1.83 -0.25; O -1.86 -0.62 -0.52; O 0.51 -0.23 -2.53; O -1.50 0.26 2.26; In -1.03 -2.30 -1.39; In -0.75 2.78 0.19; In 2.49 0.27 1.98; In 2.50 0.23 -2.05; O 1.41 -1.53 2.50; O -0.25 2.55 -2.01; O 3.27 -0.57 -0.08; In -2.88 -1.22 1.46; In 0.49 -3.16 1.49"}, "hops": [{"top_eV": 1.35, "neighbours_at_the_top_Å": "O 2.00, O 2.13, O 2.16, O 2.19, O 2.23, O 2.61", "next_site_eV": 0.58, "neighbours_there_Å": "O 2.03, O 2.07, O 2.07, O 2.21, O 2.24", "guest_moves_Å": 2.8, "film's_largest_move_Å": 2.0, "lesser_sites_passed": 6}, {"top_eV": 1.71, "neighbours_at_the_top_Å": "O 2.00, O 2.03, O 2.09, O 2.19", "next_site_eV": 0.23, "neighbours_there_Å": "O 2.02, O 2.03, O 2.05, O 2.28, O 2.40", "guest_moves_Å": 3.7, "film's_largest_move_Å": 1.8, "lesser_sites_passed": 2}, {"top_eV": 1.95, "neighbours_at_the_top_Å": "O 1.98, O 2.02, O 2.02, O 2.59", "next_site_eV": 0.56, "neighbours_there_Å": "O 2.10, O 2.12, O 2.14, O 2.17, O 2.17, O 2.34", "guest_moves_Å": 5.3, "film's_largest_move_Å": 1.3, "lesser_sites_passed": 10}, {"top_eV": 1.7, "neighbours_at_the_top_Å": "O 1.99, O 2.10, O 2.14, O 2.14, O 2.46", "next_site_eV": 0.79, "neighbours_there_Å": "O 2.09, O 2.12, O 2.14, O 2.16, O 2.17, O 2.24", "guest_moves_Å": 3.3, "film's_largest_move_Å": 1.2, "lesser_sites_passed": 3}, {"top_eV": 1.79, "neighbours_at_the_top_Å": "O 2.04, O 2.07, O 2.09, O 2.10", "next_site_eV": 0.4, "neighbours_there_Å": "O 2.11, O 2.11, O 2.13, O 2.14, O 2.39, O 2.40, In 2.75", "guest_moves_Å": 3.9, "film's_largest_move_Å": 2.0, "lesser_sites_passed": 5}, {"top_eV": 1.95, "neighbours_at_the_top_Å": "O 1.97, O 2.01, O 2.02, O 2.20, O 2.60", "next_site_eV": 1.68, "neighbours_there_Å": "O 1.97, O 1.99, O 2.06, O 2.18, O 2.32", "guest_moves_Å": 3.6, "film's_largest_move_Å": 1.6, "lesser_sites_passed": 4}], "film's_bonds_changed_at_the_end": {"broken": {"In–O": 10}, "made": {"In–O": 7}}, "lasting_change_in_the_film_eV": 0.0}}}, "run_times": ["further relaxations at one charge, in r²SCAN at the searches' cutoff, in our DFT code (106 atoms): 1,321 s on 8 vCPUs (Intel Xeon).", "a stretch of the search for hops, in r²SCAN at the searches' cutoff, in our DFT code, 2 runs (106 atoms): 4,648 to 5,724 s each on 16 vCPUs (Intel Xeon, Intel Xeon 6975P-C).", "searches for saddles and their ends with a learned potential, and not DFT, 2 runs (106 atoms): 656 to 694 s each on one shared H100.", "saddles from proposed paths, in r²SCAN at the searches' cutoff, in our DFT code (106 atoms): 12,285 s on 8 vCPUs (Intel Xeon).", "bands that could complete a lower chain, in r²SCAN at the searches' cutoff, in our DFT code (106 atoms): 13 s on one H100.", "single points in r²SCAN, with the search for lower states, in our DFT code, 3 runs (105 to 106 atoms): 321 to 664 s each on 8 vCPUs (AMD EPYC 9755, Intel Xeon).", "single points in r²SCAN, then r²SCAN+rVV10, then PBEsol, with the search for lower states, in our DFT code, 3 runs (106 atoms): 205 to 299 s each on 8 vCPUs (AMD EPYC 9755, Intel Xeon).", "single points in HSE06, then DD-PBE0, with the search for lower states, in our DFT code, 3 runs (106 atoms): 25 to 26 s each on one H100.", "relaxations of the film with the guest taken out, in r²SCAN at the searches' cutoff, in our DFT code (105 atoms): 480 s on 4 vCPUs (AMD EPYC 9755)."]}